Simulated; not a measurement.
{"material": "amorphous Ga₀.₆Ti₀.₄O₁.₇ on 4H-SiC", "family": "amorphous insulators on GaN and silicon carbide", "design": {"channel": "4H-SiC", "host": "Ga", "guest": "Ti", "share": 0.4, "nitrogen": 0}, "what": "one periodic stack of amorphous Ga₀.₆Ti₀.₄O₁.₇ and 4H-SiC(0001), with two interfaces", "formula": "Ga24Ti16C120H24O80Si120", "method": "Quenched from the melt with the learned potential PET-MAD, and partly relaxed in r²SCAN with the channel's inner planes held. The barriers use this stack's line-up, HSE06 edges for the channel, and dielectric-dependent PBE0 edges for the vibrating glass. The channel is two mirrored halves, whose backs are capped with hydrogen and face each other across a gap.", "check_against_measurements": {"summary": "Barriers for holes were compared with 18 photoemission values from three groups, mostly of simple oxides on GaN. A change of insulator within one group's values was 0.63 eV off, against 1.03 eV for predicting no change, but among the metal oxides alone it was hardly better than predicting no change. Barriers for electrons failed the same check (1.6 eV off, no better than no change), and oxynitrides, the interface's own dipole and the other properties are unchecked.", "properties": {"barrier for holes": {"bar": "missed, with an error in a change of 0.63 eV, where 0.5 was allowed and predicting no change gives 1.03", "least_change_taken_as_resolved": "0.65 eV"}}, "failed": {"barrier for electrons": "an error in a change of 1.63 eV, against a bar of 0.50 and 1.60 for predicting no change"}}, "known_limit": "Against 12 measured cases on GaN and SiC, ten of this method's conduction edges were within about 0.8 eV, as often high as low. MgO's was about 3 eV too low, and that of an oxide of Al and Ti 1.5 eV too high. So a change in the barrier for electrons between insulators was no better than predicting none.", "caveats": ["By our own rule, a cell is partly crystallised if its cations' strongest Bragg peak is over half a perfect crystal's. Glassy ones have 0.15 to 0.4 of it, and some lie between.", "The hybrid's gaps of these glasses can miss those of real films by about 2 eV either way. Silica's is 9.9 eV against a measured 8.9 (Afanas'ev and Stesmans, 2000), and MgO's barriers on GaN are 2.3 eV for holes and 0.1 for electrons, against a measured 1.2 and 2.8 (Supardan and colleagues, 2019)."], "quench_ps": 13.8, "partly_crystallised": false, "strongest_bragg_peak_of_the_cations": 0.293, "barriers_ev": {"electrons": -0.168, "holes": 2.596}, "r2scan_gap_at_one_k_point_ev": 1.552, "largest_force_left_ev_angstrom": 0.053, "structure_from_learned_potential": {"lattice_angstrom": [[9.228, 5.328, 0.0], [-9.228, 5.328, 0.0], [0.0, 0.0, 45.083]], "sites_fractional": [["Si", 0.9998, 0.502, 0.6079], ["Si", 0.1649, 0.8352, 0.6069], ["Si", 0.997, 0.002, 0.6075], ["Si", 0.1657, 0.3325, 0.6088], ["Si", 0.3296, 0.6672, 0.6088], ["Si", 0.332, 0.1682, 0.6075], ["Si", 0.501, 0.5041, 0.6081], ["Si", 0.6678, 0.8363, 0.6079], ["Si", 0.497, 0.0032, 0.608], ["Si", 0.6661, 0.3371, 0.6095], ["Si", 0.8328, 0.671, 0.6082], ["Si", 0.8317, 0.1694, 0.607], ["C", 0.1646, 0.6685, 0.5937], ["C", 0.331, 0.0014, 0.5934], ["C", 0.1649, 0.167, 0.5939], ["C", 0.3314, 0.5006, 0.5946], ["C", 0.4993, 0.8352, 0.5951], ["C", 0.4991, 0.3349, 0.5944], ["C", 0.6675, 0.6703, 0.5935], ["C", 0.8323, 0.0029, 0.5936], ["C", 0.6651, 0.1695, 0.5943], ["C", 0.8332, 0.5034, 0.5947], ["C", 0.9989, 0.8363, 0.5938], ["C", 0.0, 0.3354, 0.5942], ["Si", 0.1662, 0.6668, 0.5521], ["Si", 0.3329, 0.0002, 0.5519], ["Si", 0.1664, 0.1668, 0.5521], ["Si", 0.3328, 0.5, 0.5526], ["Si", 0.4999, 0.8335, 0.5527], ["Si", 0.5, 0.3335, 0.5525], ["Si", 0.6668, 0.6672, 0.5521], ["Si", 0.8331, 0.0003, 0.5519], ["Si", 0.6662, 0.1673, 0.5524], ["Si", 0.8331, 0.5006, 0.5525], ["Si", 0.9997, 0.8337, 0.552], ["Si", 0.0003, 0.3339, 0.5522], ["C", 0.1667, 0.5, 0.5382], ["C", 0.3333, 0.8333, 0.5382], ["C", 0.1667, 1.0, 0.5382], ["C", 0.3333, 0.3333, 0.5382], ["C", 0.5, 0.6667, 0.5382], ["C", 0.5, 0.1667, 0.5382], ["C", 0.6667, 0.5, 0.5382], ["C", 0.8333, 0.8333, 0.5382], ["C", 0.6667, 1.0, 0.5382], ["C", 0.8333, 0.3333, 0.5382], ["C", 0.0, 0.6667, 0.5382], ["C", 0.0, 0.1667, 0.5382], ["Si", 0.1667, 0.5, 0.4962], ["Si", 0.3333, 0.8333, 0.4962], ["Si", 0.1667, 1.0, 0.4962], ["Si", 0.3333, 0.3333, 0.4962], ["Si", 0.5, 0.6667, 0.4962], ["Si", 0.5, 0.1667, 0.4962], ["Si", 0.6667, 0.5, 0.4962], ["Si", 0.8333, 0.8333, 0.4962], ["Si", 0.6667, 1.0, 0.4962], ["Si", 0.8333, 0.3333, 0.4962], ["Si", 0.0, 0.6667, 0.4962], ["Si", 0.0, 0.1667, 0.4962], ["C", 0.1667, 0.6667, 0.4822], ["C", 0.3333, 0.0, 0.4822], ["C", 0.1667, 0.1667, 0.4822], ["C", 0.3333, 0.5, 0.4822], ["C", 0.5, 0.8333, 0.4822], ["C", 0.5, 0.3333, 0.4822], ["C", 0.6667, 0.6667, 0.4822], ["C", 0.8333, 0.0, 0.4822], ["C", 0.6667, 0.1667, 0.4822], ["C", 0.8333, 0.5, 0.4822], ["C", 0.0, 0.8333, 0.4822], ["C", 0.0, 0.3333, 0.4822], ["Si", 0.1667, 0.6667, 0.4403], ["Si", 0.3333, 0.0, 0.4403], ["Si", 0.1667, 0.1667, 0.4403], ["Si", 0.3333, 0.5, 0.4403], ["Si", 0.5, 0.8333, 0.4403], ["Si", 0.5, 0.3333, 0.4403], ["Si", 0.6667, 0.6667, 0.4403], ["Si", 0.8333, 0.0, 0.4403], ["Si", 0.6667, 0.1667, 0.4403], ["Si", 0.8333, 0.5, 0.4403], ["Si", 0.0, 0.8333, 0.4403], ["Si", 0.0, 0.3333, 0.4403], ["C", 1.0, 0.5, 0.4265], ["C", 0.1667, 0.8333, 0.4265], ["C", 0.0, 0.0, 0.4265], ["C", 0.1667, 0.3333, 0.4265], ["C", 0.3333, 0.6667, 0.4265], ["C", 0.3333, 0.1667, 0.4265], ["C", 0.5, 0.5, 0.4265], ["C", 0.6667, 0.8333, 0.4265], ["C", 0.5, 1.0, 0.4265], ["C", 0.6667, 0.3333, 0.4265], ["C", 0.8333, 0.6667, 0.4265], ["C", 0.8333, 0.1667, 0.4265], ["Si", 1.0, 0.5, 0.3845], ["Si", 0.1667, 0.8333, 0.3845], ["Si", 0.0, 0.0, 0.3845], ["Si", 0.1667, 0.3333, 0.3845], ["Si", 0.3333, 0.6667, 0.3845], ["Si", 0.3333, 0.1667, 0.3845], ["Si", 0.5, 0.5, 0.3845], ["Si", 0.6667, 0.8333, 0.3845], ["Si", 0.5, 1.0, 0.3845], ["Si", 0.6667, 0.3333, 0.3845], ["Si", 0.8333, 0.6667, 0.3845], ["Si", 0.8333, 0.1667, 0.3845], ["C", 0.1667, 0.6667, 0.3705], ["C", 0.3333, 0.0, 0.3705], ["C", 0.1667, 0.1667, 0.3705], ["C", 0.3333, 0.5, 0.3705], ["C", 0.5, 0.8333, 0.3705], ["C", 0.5, 0.3333, 0.3705], ["C", 0.6667, 0.6667, 0.3705], ["C", 0.8333, 0.0, 0.3705], ["C", 0.6667, 0.1667, 0.3705], ["C", 0.8333, 0.5, 0.3705], ["C", 0.0, 0.8333, 0.3705], ["C", 0.0, 0.3333, 0.3705], ["H", 0.1667, 0.6667, 0.3467], ["H", 0.3333, 0.0, 0.3467], ["H", 0.1667, 0.1667, 0.3467], ["H", 0.3333, 0.5, 0.3467], ["H", 0.5, 0.8333, 0.3467], ["H", 0.5, 0.3333, 0.3467], ["H", 0.6667, 0.6667, 0.3467], ["H", 0.8333, 0.0, 0.3467], ["H", 0.6667, 0.1667, 0.3467], ["H", 0.8333, 0.5, 0.3467], ["H", 0.0, 0.8333, 0.3467], ["H", 0.0, 0.3333, 0.3467], ["Si", 0.0006, 0.5012, 0.0008], ["Si", 0.1692, 0.837, 0.0009], ["Si", 0.0016, 0.0033, 0.9994], ["Si", 0.1627, 0.3318, 0.9992], ["Si", 0.3328, 0.6682, 0.0008], ["Si", 0.3325, 0.1667, 0.999], ["Si", 0.4935, 0.4959, 0.9975], ["Si", 0.6706, 0.8308, 0.9978], ["Si", 0.5003, 0.9977, 0.0016], ["Si", 0.6674, 0.3327, 0.9989], ["Si", 0.8344, 0.6692, 0.9985], ["Si", 0.8337, 0.1637, 0.0014], ["C", 0.1664, 0.6685, 0.0146], ["C", 0.3355, 0.0022, 0.0146], ["C", 0.1666, 0.168, 0.0137], ["C", 0.3294, 0.4984, 0.0131], ["C", 0.5035, 0.8321, 0.0137], ["C", 0.4999, 0.333, 0.0126], ["C", 0.6638, 0.6625, 0.0125], ["C", 0.8339, 0.9978, 0.014], ["C", 0.6674, 0.166, 0.0142], ["C", 0.833, 0.5014, 0.013], ["C", 0.001, 0.836, 0.0134], ["C", 0.9987, 0.3325, 0.0141], ["Si", 0.1665, 0.6671, 0.0561], ["Si", 0.3337, 0.0008, 0.056], ["Si", 0.1666, 0.1669, 0.0555], ["Si", 0.3327, 0.4994, 0.0553], ["Si", 0.5012, 0.8329, 0.0557], ["Si", 0.5001, 0.3335, 0.0549], ["Si", 0.6658, 0.6656, 0.0548], ["Si", 0.8333, 0.9991, 0.0557], ["Si", 0.6667, 0.1667, 0.056], ["Si", 0.8328, 0.5005, 0.0553], ["Si", 1.0, 0.8339, 0.0555], ["Si", 0.0001, 0.3332, 0.0559], ["C", 0.1667, 0.5, 0.0697], ["C", 0.3333, 0.8333, 0.0697], ["C", 0.1667, 1.0, 0.0697], ["C", 0.3333, 0.3333, 0.0697], ["C", 0.5, 0.6667, 0.0697], ["C", 0.5, 0.1667, 0.0697], ["C", 0.6667, 0.5, 0.0697], ["C", 0.8333, 0.8333, 0.0697], ["C", 0.6667, 1.0, 0.0697], ["C", 0.8333, 0.3333, 0.0697], ["C", 0.0, 0.6667, 0.0697], ["C", 0.0, 0.1667, 0.0697], ["Si", 0.1667, 0.5, 0.1117], ["Si", 0.3333, 0.8333, 0.1117], ["Si", 0.1667, 1.0, 0.1117], ["Si", 0.3333, 0.3333, 0.1117], ["Si", 0.5, 0.6667, 0.1117], ["Si", 0.5, 0.1667, 0.1117], ["Si", 0.6667, 0.5, 0.1117], ["Si", 0.8333, 0.8333, 0.1117], ["Si", 0.6667, 1.0, 0.1117], ["Si", 0.8333, 0.3333, 0.1117], ["Si", 0.0, 0.6667, 0.1117], ["Si", 0.0, 0.1667, 0.1117], ["C", 0.1667, 0.6667, 0.1257], ["C", 0.3333, 0.0, 0.1257], ["C", 0.1667, 0.1667, 0.1257], ["C", 0.3333, 0.5, 0.1257], ["C", 0.5, 0.8333, 0.1257], ["C", 0.5, 0.3333, 0.1257], ["C", 0.6667, 0.6667, 0.1257], ["C", 0.8333, 0.0, 0.1257], ["C", 0.6667, 0.1667, 0.1257], ["C", 0.8333, 0.5, 0.1257], ["C", 0.0, 0.8333, 0.1257], ["C", 0.0, 0.3333, 0.1257], ["Si", 0.1667, 0.6667, 0.1676], ["Si", 0.3333, 0.0, 0.1676], ["Si", 0.1667, 0.1667, 0.1676], ["Si", 0.3333, 0.5, 0.1676], ["Si", 0.5, 0.8333, 0.1676], ["Si", 0.5, 0.3333, 0.1676], ["Si", 0.6667, 0.6667, 0.1676], ["Si", 0.8333, 0.0, 0.1676], ["Si", 0.6667, 0.1667, 0.1676], ["Si", 0.8333, 0.5, 0.1676], ["Si", 0.0, 0.8333, 0.1676], ["Si", 0.0, 0.3333, 0.1676], ["C", 1.0, 0.5, 0.1814], ["C", 0.1667, 0.8333, 0.1814], ["C", 0.0, 0.0, 0.1814], ["C", 0.1667, 0.3333, 0.1814], ["C", 0.3333, 0.6667, 0.1814], ["C", 0.3333, 0.1667, 0.1814], ["C", 0.5, 0.5, 0.1814], ["C", 0.6667, 0.8333, 0.1814], ["C", 0.5, 1.0, 0.1814], ["C", 0.6667, 0.3333, 0.1814], ["C", 0.8333, 0.6667, 0.1814], ["C", 0.8333, 0.1667, 0.1814], ["Si", 1.0, 0.5, 0.2234], ["Si", 0.1667, 0.8333, 0.2234], ["Si", 0.0, 0.0, 0.2234], ["Si", 0.1667, 0.3333, 0.2234], ["Si", 0.3333, 0.6667, 0.2234], ["Si", 0.3333, 0.1667, 0.2234], ["Si", 0.5, 0.5, 0.2234], ["Si", 0.6667, 0.8333, 0.2234], ["Si", 0.5, 1.0, 0.2234], ["Si", 0.6667, 0.3333, 0.2234], ["Si", 0.8333, 0.6667, 0.2234], ["Si", 0.8333, 0.1667, 0.2234], ["C", 0.1667, 0.6667, 0.2374], ["C", 0.3333, 0.0, 0.2374], ["C", 0.1667, 0.1667, 0.2374], ["C", 0.3333, 0.5, 0.2374], ["C", 0.5, 0.8333, 0.2374], ["C", 0.5, 0.3333, 0.2374], ["C", 0.6667, 0.6667, 0.2374], ["C", 0.8333, 0.0, 0.2374], ["C", 0.6667, 0.1667, 0.2374], ["C", 0.8333, 0.5, 0.2374], ["C", 0.0, 0.8333, 0.2374], ["C", 0.0, 0.3333, 0.2374], ["H", 0.1667, 0.6667, 0.2611], ["H", 0.3333, 0.0, 0.2611], ["H", 0.1667, 0.1667, 0.2611], ["H", 0.3333, 0.5, 0.2611], ["H", 0.5, 0.8333, 0.2611], ["H", 0.5, 0.3333, 0.2611], ["H", 0.6667, 0.6667, 0.2611], ["H", 0.8333, 0.0, 0.2611], ["H", 0.6667, 0.1667, 0.2611], ["H", 0.8333, 0.5, 0.2611], ["H", 0.0, 0.8333, 0.2611], ["H", 0.0, 0.3333, 0.2611], ["Ti", 0.1625, 0.3938, 0.7205], ["Ga", 0.8231, 0.0102, 0.6682], ["Ga", 0.199, 0.027, 0.9366], ["O", 0.3209, 0.1654, 0.963], ["O", 0.003, 0.0138, 0.9622], ["Ga", 0.8143, 0.1629, 0.7207], ["Ti", 0.5945, 0.1742, 0.7804], ["O", 0.2359, 0.4995, 0.9144], ["Ga", 0.1989, 0.2367, 0.8731], ["O", 0.1745, 0.6996, 0.9172], ["O", 0.516, 0.5179, 0.6434], ["O", 0.3402, 0.726, 0.7977], ["O", 0.8568, 0.9652, 0.7497], ["O", 0.6473, 0.5104, 0.7839], ["Ti", 0.3728, 0.0787, 0.8328], ["O", 0.0102, 0.503, 0.9649], ["O", 0.1167, 0.5031, 0.696], ["O", 0.2867, 0.3366, 0.7017], ["O", 0.0357, 0.706, 0.6912], ["O", 0.0003, 0.289, 0.745], ["O", 0.3399, 0.9907, 0.9175], ["Ti", 0.7896, 0.3331, 0.8913], ["O", 0.9308, 0.6732, 0.8078], ["O", 0.7083, 0.119, 0.7564], ["O", 0.6863, 0.8438, 0.6445], ["O", 0.3979, 0.6891, 0.8529], ["O", 0.3237, 0.1608, 0.6442], ["O", 0.4506, 0.9828, 0.8552], ["O", 0.8843, 0.1681, 0.8017], ["O", 0.8351, 0.8242, 0.6922], ["O", 0.6836, 0.9383, 0.855], ["Ga", 0.1811, 0.6698, 0.6689], ["Ti", 0.005, 0.8456, 0.6716], ["O", 0.0092, 0.5008, 0.6448], ["Ti", 0.3523, 0.8883, 0.7718], ["O", 0.2818, 0.1363, 0.8569], ["Ti", 0.8335, 0.5542, 0.7793], ["Ga", 0.4993, 0.8391, 0.7045], ["O", 0.9332, 0.8935, 0.8468], ["Ga", 0.6557, 0.6631, 0.6668], ["O", 0.4922, 0.2496, 0.8111], ["Ti", 0.0436, 0.8294, 0.8316], ["O", 0.8647, 0.998, 0.9127], ["O", 0.4813, 0.1661, 0.6938], ["Ga", 0.3975, 0.6407, 0.8937], ["O", 0.0905, 0.7567, 0.8613], ["Ga", 0.7846, 0.7892, 0.7335], ["O", 0.3163, 0.5219, 0.7414], ["O", 0.6784, 0.3463, 0.6449], ["O", 0.7628, 0.7065, 0.9029], ["Ga", 0.4709, 0.6878, 0.7703], ["O", 0.4687, 0.4833, 0.9619], ["O", 0.1577, 0.8333, 0.6439], ["Ga", 0.6453, 0.3421, 0.6846], ["Ga", 0.6661, 0.1552, 0.9487], ["Ga", 0.031, 0.7273, 0.8996], ["O", 0.0063, 0.1678, 0.8624], ["Ga", 0.8599, 0.9749, 0.8722], ["O", 0.5124, 0.6811, 0.6909], ["Ga", 0.9459, 0.3386, 0.6703], ["O", 0.673, 0.3173, 0.963], ["O", 0.3349, 0.8427, 0.6904], ["O", 0.5959, 0.6607, 0.7446], ["O", 0.4368, 0.0833, 0.7581], ["O", 0.8295, 0.1547, 0.9644], ["Ga", 0.3216, 0.3973, 0.9346], ["Ga", 0.9829, 0.1641, 0.9367], ["Ga", 0.9529, 0.265, 0.8371], ["O", 0.1556, 0.3133, 0.645], ["O", 0.0341, 0.8813, 0.9176], ["Ti", 0.5225, 0.444, 0.814], ["O", 0.4556, 0.8314, 0.7459], ["Ti", 0.0411, 0.6768, 0.7323], ["O", 0.407, 0.522, 0.7984], ["O", 0.1607, 0.0144, 0.6862], ["O", 0.8377, 0.6914, 0.6448], ["Ti", 0.2796, 0.5382, 0.8242], ["O", 0.8005, 0.3153, 0.6984], ["O", 0.6238, 0.5003, 0.6966], ["O", 0.3293, 0.6868, 0.9649], ["O", 0.2686, 0.4008, 0.8489], ["O", 0.2286, 0.9407, 0.8099], ["O", 0.8457, 0.6913, 0.9627], ["O", 0.5047, 0.9941, 0.9647], ["O", 0.0796, 0.4321, 0.8133], ["Ti", 0.5308, 0.8697, 0.832], ["O", 0.8249, 0.3054, 0.8544], ["Ti", 0.0644, 0.4929, 0.9277], ["O", 0.518, 0.0126, 0.8037], ["Ga", 0.7703, 0.0044, 0.7794], ["O", 0.946, 0.3029, 0.9155], ["O", 0.9669, 0.1888, 0.6918], ["Ga", 0.205, 0.204, 0.6698], ["O", 0.4614, 0.822, 0.9104], ["O", 0.7776, 0.3569, 0.7866], ["O", 0.191, 0.8571, 0.9648], ["O", 0.6875, 0.993, 0.6981], ["O", 0.1943, 0.2117, 0.9144], ["Ga", 0.4712, 0.5207, 0.7146], ["Ga", 0.4844, 0.9958, 0.8946], ["O", 0.1891, 0.8244, 0.7499], ["Ti", 0.8312, 0.8195, 0.9359], ["O", 0.3153, 0.667, 0.6442], ["Ga", 0.9516, 0.3501, 0.7793], ["O", 0.8803, 0.6861, 0.7448], ["O", 0.9277, 0.5243, 0.9042], ["O", 0.8356, 0.1687, 0.6436], ["O", 0.6458, 0.3714, 0.8894], ["O", 0.6599, 0.1384, 0.9084], ["O", 0.694, 0.8316, 0.9619], ["O", 0.995, 0.532, 0.7583], ["O", 0.6108, 0.5383, 0.8455], ["O", 0.4804, 0.0137, 0.6437], ["Ga", 0.6296, 0.5316, 0.8868], ["O", 0.1473, 0.3238, 0.9621], ["Ti", 0.3247, 0.824, 0.9408], ["Ti", 0.3597, 0.0204, 0.6724], ["O", 0.6233, 0.8398, 0.7976], ["O", 0.9866, 0.9978, 0.6447], ["O", 0.4575, 0.5068, 0.9007]]}, "structure_after_r2scan": {"lattice_angstrom": [[9.228, 5.328, 0.0], [-9.228, 5.328, 0.0], [0.0, 0.0, 45.083]], "sites_fractional": [["Si", 0.0012, 0.5009, 0.6083], ["Si", 0.1662, 0.8346, 0.6069], ["Si", 0.9975, 0.0017, 0.6075], ["Si", 0.1665, 0.3316, 0.6086], ["Si", 0.3303, 0.666, 0.6091], ["Si", 0.3333, 0.1678, 0.6072], ["Si", 0.5017, 0.5031, 0.6081], ["Si", 0.6674, 0.8347, 0.6077], ["Si", 0.4975, 0.0031, 0.6078], ["Si", 0.6678, 0.3361, 0.6092], ["Si", 0.8336, 0.6703, 0.6082], ["Si", 0.8303, 0.1666, 0.606], ["C", 0.1653, 0.6674, 0.594], ["C", 0.3316, 0.0008, 0.5933], ["C", 0.1656, 0.1661, 0.5939], ["C", 0.3323, 0.5002, 0.5948], ["C", 0.4993, 0.8345, 0.5953], ["C", 0.5007, 0.3346, 0.5945], ["C", 0.6678, 0.6692, 0.5936], ["C", 0.8322, 0.0011, 0.5934], ["C", 0.6652, 0.1687, 0.5939], ["C", 0.8347, 0.5029, 0.595], ["C", 0.9999, 0.8359, 0.5942], ["C", 0.9999, 0.3341, 0.5944], ["Si", 0.1662, 0.6664, 0.5521], ["Si", 0.3329, 0.0001, 0.5518], ["Si", 0.1665, 0.1665, 0.552], ["Si", 0.333, 0.4999, 0.5526], ["Si", 0.4998, 0.8332, 0.5526], ["Si", 0.5003, 0.3335, 0.5524], ["Si", 0.6668, 0.667, 0.552], ["Si", 0.833, 0.9999, 0.5517], ["Si", 0.666, 0.1671, 0.5521], ["Si", 0.8336, 0.5006, 0.5526], ["Si", 0.9999, 0.8338, 0.552], ["Si", 0.0003, 0.3339, 0.5522], ["C", 0.1667, 0.5, 0.5382], ["C", 0.3333, 0.8333, 0.5382], ["C", 0.1667, 1.0, 0.5382], ["C", 0.3333, 0.3333, 0.5382], ["C", 0.5, 0.6667, 0.5382], ["C", 0.5, 0.1667, 0.5382], ["C", 0.6667, 0.5, 0.5382], ["C", 0.8333, 0.8333, 0.5382], ["C", 0.6667, 1.0, 0.5382], ["C", 0.8333, 0.3333, 0.5382], ["C", 0.0, 0.6667, 0.5382], ["C", 0.0, 0.1667, 0.5382], ["Si", 0.1667, 0.5, 0.4962], ["Si", 0.3333, 0.8333, 0.4962], ["Si", 0.1667, 1.0, 0.4962], ["Si", 0.3333, 0.3333, 0.4962], ["Si", 0.5, 0.6667, 0.4962], ["Si", 0.5, 0.1667, 0.4962], ["Si", 0.6667, 0.5, 0.4962], ["Si", 0.8333, 0.8333, 0.4962], ["Si", 0.6667, 1.0, 0.4962], ["Si", 0.8333, 0.3333, 0.4962], ["Si", 0.0, 0.6667, 0.4962], ["Si", 0.0, 0.1667, 0.4962], ["C", 0.1667, 0.6667, 0.4822], ["C", 0.3333, 0.0, 0.4822], ["C", 0.1667, 0.1667, 0.4822], ["C", 0.3333, 0.5, 0.4822], ["C", 0.5, 0.8333, 0.4822], ["C", 0.5, 0.3333, 0.4822], ["C", 0.6667, 0.6667, 0.4822], ["C", 0.8333, 0.0, 0.4822], ["C", 0.6667, 0.1667, 0.4822], ["C", 0.8333, 0.5, 0.4822], ["C", 0.0, 0.8333, 0.4822], ["C", 0.0, 0.3333, 0.4822], ["Si", 0.1667, 0.6667, 0.4403], ["Si", 0.3333, 0.0, 0.4403], ["Si", 0.1667, 0.1667, 0.4403], ["Si", 0.3333, 0.5, 0.4403], ["Si", 0.5, 0.8333, 0.4403], ["Si", 0.5, 0.3333, 0.4403], ["Si", 0.6667, 0.6667, 0.4403], ["Si", 0.8333, 0.0, 0.4403], ["Si", 0.6667, 0.1667, 0.4403], ["Si", 0.8333, 0.5, 0.4403], ["Si", 0.0, 0.8333, 0.4403], ["Si", 0.0, 0.3333, 0.4403], ["C", 1.0, 0.5, 0.4265], ["C", 0.1667, 0.8333, 0.4265], ["C", 0.0, 0.0, 0.4265], ["C", 0.1667, 0.3333, 0.4265], ["C", 0.3333, 0.6667, 0.4265], ["C", 0.3333, 0.1667, 0.4265], ["C", 0.5, 0.5, 0.4265], ["C", 0.6667, 0.8333, 0.4265], ["C", 0.5, 1.0, 0.4265], ["C", 0.6667, 0.3333, 0.4265], ["C", 0.8333, 0.6667, 0.4265], ["C", 0.8333, 0.1667, 0.4265], ["Si", 1.0, 0.5, 0.3845], ["Si", 0.1667, 0.8333, 0.3845], ["Si", 0.0, 0.0, 0.3845], ["Si", 0.1667, 0.3333, 0.3845], ["Si", 0.3333, 0.6667, 0.3845], ["Si", 0.3333, 0.1667, 0.3845], ["Si", 0.5, 0.5, 0.3845], ["Si", 0.6667, 0.8333, 0.3845], ["Si", 0.5, 1.0, 0.3845], ["Si", 0.6667, 0.3333, 0.3845], ["Si", 0.8333, 0.6667, 0.3845], ["Si", 0.8333, 0.1667, 0.3845], ["C", 0.1667, 0.6667, 0.3705], ["C", 0.3333, 0.0, 0.3705], ["C", 0.1667, 0.1667, 0.3705], ["C", 0.3333, 0.5, 0.3705], ["C", 0.5, 0.8333, 0.3705], ["C", 0.5, 0.3333, 0.3705], ["C", 0.6667, 0.6667, 0.3705], ["C", 0.8333, 0.0, 0.3705], ["C", 0.6667, 0.1667, 0.3705], ["C", 0.8333, 0.5, 0.3705], ["C", 0.0, 0.8333, 0.3705], ["C", 0.0, 0.3333, 0.3705], ["H", 0.1667, 0.6667, 0.3467], ["H", 0.3333, 0.0, 0.3467], ["H", 0.1667, 0.1667, 0.3467], ["H", 0.3333, 0.5, 0.3467], ["H", 0.5, 0.8333, 0.3467], ["H", 0.5, 0.3333, 0.3467], ["H", 0.6667, 0.6667, 0.3467], ["H", 0.8333, 0.0, 0.3467], ["H", 0.6667, 0.1667, 0.3467], ["H", 0.8333, 0.5, 0.3467], ["H", 0.0, 0.8333, 0.3467], ["H", 0.0, 0.3333, 0.3467], ["Si", 0.0015, 0.4991, 0.0003], ["Si", 0.1704, 0.8345, 0.0015], ["Si", 0.0005, 0.0017, 0.0002], ["Si", 0.1635, 0.329, 0.9985], ["Si", 0.3327, 0.6656, 0.0006], ["Si", 0.3321, 0.1635, 0.9991], ["Si", 0.4941, 0.4939, 0.998], ["Si", 0.6719, 0.8297, 0.9981], ["Si", 0.4996, 0.9958, 0.0019], ["Si", 0.6662, 0.3319, 0.9994], ["Si", 0.8362, 0.6678, 0.9994], ["Si", 0.8317, 0.1626, 0.0021], ["C", 0.1665, 0.6656, 0.0146], ["C", 0.3355, 0.0005, 0.0149], ["C", 0.167, 0.1664, 0.0135], ["C", 0.3295, 0.4967, 0.0128], ["C", 0.5034, 0.83, 0.0134], ["C", 0.4991, 0.3312, 0.013], ["C", 0.6648, 0.6613, 0.0125], ["C", 0.833, 0.997, 0.0144], ["C", 0.6662, 0.165, 0.0145], ["C", 0.834, 0.4997, 0.0129], ["C", 0.0021, 0.835, 0.0136], ["C", 0.9994, 0.3307, 0.0137], ["Si", 0.1665, 0.6664, 0.0561], ["Si", 0.3338, 0.0006, 0.0562], ["Si", 0.1667, 0.1669, 0.0555], ["Si", 0.3322, 0.4989, 0.0553], ["Si", 0.5012, 0.8324, 0.0556], ["Si", 0.4998, 0.333, 0.0552], ["Si", 0.6659, 0.6653, 0.055], ["Si", 0.8329, 0.9989, 0.056], ["Si", 0.6663, 0.1664, 0.0562], ["Si", 0.8331, 0.5001, 0.0554], ["Si", 0.0004, 0.8339, 0.0557], ["Si", 0.0005, 0.333, 0.0558], ["C", 0.1667, 0.5, 0.0697], ["C", 0.3333, 0.8333, 0.0697], ["C", 0.1667, 1.0, 0.0697], ["C", 0.3333, 0.3333, 0.0697], ["C", 0.5, 0.6667, 0.0697], ["C", 0.5, 0.1667, 0.0697], ["C", 0.6667, 0.5, 0.0697], ["C", 0.8333, 0.8333, 0.0697], ["C", 0.6667, 1.0, 0.0697], ["C", 0.8333, 0.3333, 0.0697], ["C", 0.0, 0.6667, 0.0697], ["C", 0.0, 0.1667, 0.0697], ["Si", 0.1667, 0.5, 0.1117], ["Si", 0.3333, 0.8333, 0.1117], ["Si", 0.1667, 1.0, 0.1117], ["Si", 0.3333, 0.3333, 0.1117], ["Si", 0.5, 0.6667, 0.1117], ["Si", 0.5, 0.1667, 0.1117], ["Si", 0.6667, 0.5, 0.1117], ["Si", 0.8333, 0.8333, 0.1117], ["Si", 0.6667, 1.0, 0.1117], ["Si", 0.8333, 0.3333, 0.1117], ["Si", 0.0, 0.6667, 0.1117], ["Si", 0.0, 0.1667, 0.1117], ["C", 0.1667, 0.6667, 0.1257], ["C", 0.3333, 0.0, 0.1257], ["C", 0.1667, 0.1667, 0.1257], ["C", 0.3333, 0.5, 0.1257], ["C", 0.5, 0.8333, 0.1257], ["C", 0.5, 0.3333, 0.1257], ["C", 0.6667, 0.6667, 0.1257], ["C", 0.8333, 0.0, 0.1257], ["C", 0.6667, 0.1667, 0.1257], ["C", 0.8333, 0.5, 0.1257], ["C", 0.0, 0.8333, 0.1257], ["C", 0.0, 0.3333, 0.1257], ["Si", 0.1667, 0.6667, 0.1676], ["Si", 0.3333, 0.0, 0.1676], ["Si", 0.1667, 0.1667, 0.1676], ["Si", 0.3333, 0.5, 0.1676], ["Si", 0.5, 0.8333, 0.1676], ["Si", 0.5, 0.3333, 0.1676], ["Si", 0.6667, 0.6667, 0.1676], ["Si", 0.8333, 0.0, 0.1676], ["Si", 0.6667, 0.1667, 0.1676], ["Si", 0.8333, 0.5, 0.1676], ["Si", 0.0, 0.8333, 0.1676], ["Si", 0.0, 0.3333, 0.1676], ["C", 1.0, 0.5, 0.1814], ["C", 0.1667, 0.8333, 0.1814], ["C", 0.0, 0.0, 0.1814], ["C", 0.1667, 0.3333, 0.1814], ["C", 0.3333, 0.6667, 0.1814], ["C", 0.3333, 0.1667, 0.1814], ["C", 0.5, 0.5, 0.1814], ["C", 0.6667, 0.8333, 0.1814], ["C", 0.5, 1.0, 0.1814], ["C", 0.6667, 0.3333, 0.1814], ["C", 0.8333, 0.6667, 0.1814], ["C", 0.8333, 0.1667, 0.1814], ["Si", 1.0, 0.5, 0.2234], ["Si", 0.1667, 0.8333, 0.2234], ["Si", 0.0, 0.0, 0.2234], ["Si", 0.1667, 0.3333, 0.2234], ["Si", 0.3333, 0.6667, 0.2234], ["Si", 0.3333, 0.1667, 0.2234], ["Si", 0.5, 0.5, 0.2234], ["Si", 0.6667, 0.8333, 0.2234], ["Si", 0.5, 1.0, 0.2234], ["Si", 0.6667, 0.3333, 0.2234], ["Si", 0.8333, 0.6667, 0.2234], ["Si", 0.8333, 0.1667, 0.2234], ["C", 0.1667, 0.6667, 0.2374], ["C", 0.3333, 0.0, 0.2374], ["C", 0.1667, 0.1667, 0.2374], ["C", 0.3333, 0.5, 0.2374], ["C", 0.5, 0.8333, 0.2374], ["C", 0.5, 0.3333, 0.2374], ["C", 0.6667, 0.6667, 0.2374], ["C", 0.8333, 0.0, 0.2374], ["C", 0.6667, 0.1667, 0.2374], ["C", 0.8333, 0.5, 0.2374], ["C", 0.0, 0.8333, 0.2374], ["C", 0.0, 0.3333, 0.2374], ["H", 0.1667, 0.6667, 0.2611], ["H", 0.3333, 0.0, 0.2611], ["H", 0.1667, 0.1667, 0.2611], ["H", 0.3333, 0.5, 0.2611], ["H", 0.5, 0.8333, 0.2611], ["H", 0.5, 0.3333, 0.2611], ["H", 0.6667, 0.6667, 0.2611], ["H", 0.8333, 0.0, 0.2611], ["H", 0.6667, 0.1667, 0.2611], ["H", 0.8333, 0.5, 0.2611], ["H", 0.0, 0.8333, 0.2611], ["H", 0.0, 0.3333, 0.2611], ["Ti", 0.1733, 0.4022, 0.7203], ["Ga", 0.8246, 0.007, 0.6671], ["Ga", 0.2328, 0.0527, 0.9306], ["O", 0.3224, 0.1602, 0.9633], ["O", 0.9925, 0.0106, 0.9632], ["Ga", 0.8238, 0.1695, 0.7201], ["Ti", 0.6162, 0.17, 0.7814], ["O", 0.2499, 0.4975, 0.9126], ["Ga", 0.2328, 0.2333, 0.8692], ["O", 0.1732, 0.699, 0.9171], ["O", 0.5175, 0.5148, 0.6435], ["O", 0.3652, 0.7213, 0.7989], ["O", 0.8846, 0.949, 0.7522], ["O", 0.6652, 0.4999, 0.7866], ["Ti", 0.3912, 0.0644, 0.8318], ["O", 0.0129, 0.4987, 0.9643], ["O", 0.1362, 0.5427, 0.7038], ["O", 0.2889, 0.342, 0.6998], ["O", 0.0421, 0.7126, 0.6915], ["O", 0.0144, 0.2889, 0.7446], ["O", 0.3589, 0.9933, 0.9166], ["Ti", 0.8027, 0.3279, 0.8911], ["O", 0.9511, 0.6796, 0.8079], ["O", 0.7269, 0.1114, 0.7567], ["O", 0.6863, 0.8405, 0.6446], ["O", 0.4191, 0.6809, 0.853], ["O", 0.327, 0.1613, 0.644], ["O", 0.4681, 0.9722, 0.8552], ["O", 0.9103, 0.1673, 0.8017], ["O", 0.8412, 0.8206, 0.6928], ["O", 0.7053, 0.9366, 0.8555], ["Ga", 0.1881, 0.6774, 0.6693], ["Ti", 0.0081, 0.8446, 0.6718], ["O", 0.013, 0.4981, 0.6459], ["Ti", 0.3634, 0.8845, 0.7722], ["O", 0.2727, 0.0946, 0.8543], ["Ti", 0.8522, 0.5535, 0.7802], ["Ga", 0.5085, 0.8404, 0.7046], ["O", 0.9523, 0.902, 0.8454], ["Ga", 0.6581, 0.6613, 0.6663], ["O", 0.5088, 0.2418, 0.8131], ["Ti", 0.0653, 0.8358, 0.8322], ["O", 0.8753, 0.9993, 0.9126], ["O", 0.4843, 0.1682, 0.694], ["Ga", 0.4171, 0.6441, 0.8944], ["O", 0.0916, 0.7563, 0.863], ["Ga", 0.8054, 0.7766, 0.734], ["O", 0.3306, 0.5135, 0.7423], ["O", 0.687, 0.3426, 0.6449], ["O", 0.8158, 0.7044, 0.9028], ["Ga", 0.4987, 0.6928, 0.7704], ["O", 0.473, 0.4818, 0.9624], ["O", 0.1624, 0.8331, 0.6441], ["Ga", 0.6453, 0.342, 0.6839], ["Ga", 0.6586, 0.1565, 0.9491], ["Ga", 0.0155, 0.7234, 0.9009], ["O", 0.0383, 0.1769, 0.8632], ["Ga", 0.8863, 0.9826, 0.8724], ["O", 0.5194, 0.6813, 0.6916], ["Ga", 0.9252, 0.3261, 0.6673], ["O", 0.6694, 0.3187, 0.9633], ["O", 0.3466, 0.85, 0.6906], ["O", 0.6145, 0.6555, 0.7447], ["O", 0.454, 0.0779, 0.7595], ["O", 0.8214, 0.1533, 0.9651], ["Ga", 0.3378, 0.3999, 0.9333], ["Ga", 0.9674, 0.1594, 0.9394], ["Ga", 0.9732, 0.2627, 0.8375], ["O", 0.1558, 0.3119, 0.6446], ["O", 0.0572, 0.8968, 0.9195], ["Ti", 0.5367, 0.4386, 0.8172], ["O", 0.4705, 0.8268, 0.7463], ["Ti", 0.0635, 0.6565, 0.7312], ["O", 0.4407, 0.5304, 0.7975], ["O", 0.1649, 0.0169, 0.6858], ["O", 0.8392, 0.6904, 0.6449], ["Ti", 0.3103, 0.5381, 0.823], ["O", 0.8028, 0.3189, 0.6987], ["O", 0.6274, 0.499, 0.6963], ["O", 0.3296, 0.6792, 0.9643], ["O", 0.3268, 0.3889, 0.8432], ["O", 0.2545, 0.9229, 0.808], ["O", 0.8554, 0.6938, 0.9634], ["O", 0.5039, 0.9918, 0.965], ["O", 0.1085, 0.4285, 0.8149], ["Ti", 0.5534, 0.8651, 0.8321], ["O", 0.8397, 0.2953, 0.8543], ["Ti", 0.0782, 0.4944, 0.9276], ["O", 0.5449, 0.0117, 0.8046], ["Ga", 0.7989, 0.0031, 0.7791], ["O", 0.9563, 0.3015, 0.9156], ["O", 0.9714, 0.2024, 0.6907], ["Ga", 0.2081, 0.205, 0.6689], ["O", 0.4693, 0.8184, 0.9113], ["O", 0.7975, 0.3511, 0.787], ["O", 0.1971, 0.8476, 0.9656], ["O", 0.6983, 0.9952, 0.6982], ["O", 0.2545, 0.2252, 0.9101], ["Ga", 0.4804, 0.5213, 0.7152], ["Ga", 0.5012, 0.9895, 0.8946], ["O", 0.2049, 0.8122, 0.7488], ["Ti", 0.8514, 0.8292, 0.9387], ["O", 0.3159, 0.664, 0.6447], ["Ga", 0.975, 0.3499, 0.7802], ["O", 0.8941, 0.6644, 0.7437], ["O", 0.9384, 0.5166, 0.9035], ["O", 0.8272, 0.1597, 0.6429], ["O", 0.6582, 0.3675, 0.8893], ["O", 0.6714, 0.1369, 0.9092], ["O", 0.7032, 0.8308, 0.9619], ["O", 0.0216, 0.5319, 0.762], ["O", 0.6384, 0.5431, 0.8465], ["O", 0.4837, 0.0163, 0.6436], ["Ga", 0.6584, 0.5376, 0.8879], ["O", 0.1492, 0.3165, 0.9607], ["Ti", 0.3224, 0.8203, 0.9417], ["Ti", 0.3638, 0.0225, 0.6722], ["O", 0.6483, 0.8417, 0.7977], ["O", 0.9861, 0.9988, 0.645], ["O", 0.4943, 0.5283, 0.9028]]}, "definitions": "The barrier for holes is the channel's valence edge less the insulator's, and that for electrons is the insulator's conduction edge less the channel's. By our own rule, the glass's valence edge passes over one filled level for every 20 anions, which in oxides usually puts it 0.2 to 0.7 eV under the highest, and with nitrogen can put it further. Its conduction edge passes over up to as many empty levels that are spread over fewer than ten atoms.", "run_times": ["r²SCAN and HSE06 on the channel's crystal (8 atoms): 8 s on 16 vCPUs (Intel Xeon).", "melt, quench and vibrations of the glass with PET-MAD, 6 runs (116 atoms): 2,229 to 3,043 s each on 4 vCPUs (AMD EPYC).", "r²SCAN relaxation of the glass in the DFT code, 6 runs (116 atoms): 221 to 448 s each on 16 vCPUs (AMD EPYC).", "levels of the glass in the DFT code, once with HSE06 and twice with dielectric-dependent PBE0, 6 runs (116 atoms): 527 to 951 s each on 16 vCPUs (AMD EPYC, Intel Xeon).", "melt and quench of the insulator on the channel with PET-MAD, 10 runs (288 atoms): 1,259 to 1,752 s each on 16 vCPUs (AMD EPYC).", "r²SCAN relaxation of the stack in the DFT code, 10 runs (384 atoms): 227 to 689 s each on 16 vCPUs (AMD EPYC, Intel Xeon)."]}